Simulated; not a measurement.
{"formula": "Rb3NaMn2Br9", "space_group": "P-3m1", "property": "magnetic ground state among collinear orders", "method": {"name": "r²SCAN+U+rVV10 (U = 1.7 eV on Mn)", "program": "dft", "known_error": "On oxides and halides with a U in our tests, it told rightly whether a magnet has a net moment or is an antiferromagnet in 158 of 184, missed measured ordered moments by 0.3 μB on average, and gave an order to 10 of 11 that really have none. Its competing phases and elements may have used any of our builds. Put on one zero, their energies agreed within 0.13 meV per atom in nine of ten, but about one magnetic run in fifty ended in another state."}, "notes": ["The moments are spins alone, and a site's is that within a sphere whose radius is about 0.4 of its atom's shortest bond.", "A label such as Br1 counts that element's sites, in the structure's order.", "The polarisation is averaged over about 0.1 eV."], "caution": "Some of these results are doubtful; see the notes after them.", "values": {"magnetic_order": "ferromagnetic", "kind_of_order_is_decided_in_this_method": false, "net_moment_μB_per_formula_unit": 9.0, "magnetisation_T": 0.23, "site_moments_μB": {"Mn": 4.3, "Br1": -0.04}, "spin_polarisation_at_fermi_level_percent": 100, "whole_band_gap_of_the_insulating_spin_eV": 3.71, "list_of_orders": [{"order": "parallel spins", "energy_meV_per_magnetic_atom": 0}, {"order": "spins opposed in none of the Mn–Mn pairs at 5.35 Å and all at 7.57 Å", "energy_meV_per_magnetic_atom": 4.3}, {"order": "spins opposed in 1/6 of the Mn–Mn pairs at 5.35 Å and 1/3 at 7.57 Å", "energy_meV_per_magnetic_atom": 33}, {"order": "spins opposed in 1/3 of the Mn–Mn pairs at 5.35 Å and 1/3 at 7.57 Å", "energy_meV_per_magnetic_atom": 67}, {"order": "spins opposed in all of the Mn–Mn pairs at 5.35 Å and none at 7.57 Å", "energy_meV_per_magnetic_atom": 176}]}, "structure": {"cell": {"a": 7.528, "c": 9.319}, "sites": [["Rb", "1a", 0, 0, 0], ["Rb", "2d", "1/3", "2/3", 0.341], ["Na", "1b", 0, 0, 0.5], ["Mn", "2d", "1/3", "2/3", 0.8322], ["Br", "3e", 0.5, 0, 0], ["Br", "6i", 0.1709, 0.8291, 0.6806]], "relaxed_in": "r²SCAN+U+rVV10 (U = 1.7 eV on Mn)", "starting_structure": "a calculated one from the Alexandria database"}, "ground_state": {"method": "r²SCAN+U+rVV10", "program": "dft", "energy_above_hull_meV_per_atom": 31}, "notes_on_the_results": {"notes": ["By their coarse meshes of k-points, the list's energies can be several meV off.", "The magnetic order is undecided, since the lowest states are too close to rank with confidence. One of them has opposed spins and no net moment, and the values are for another. The pairs that Br bridges at over 140° are Mn–Br–Mn at 5.35 Å (180°).", "This is the lowest state found from nine collinear starts. The list's distances and energies, per Mn, are from rougher runs with fewer k-points, on the structure relaxed from parallel spins. With the full k-points, and relaxed only where that promised a gain, the best other state lies 3.4 meV per Mn higher. The list leaves out further states, from +72 up.", "The Mn ions lie on a symmetry axis and, by a rough count from the net moment, may have their d level partly filled, and no run started from a Jahn–Teller distortion that alternates from ion to ion. So r²SCAN+U+rVV10 could have missed a gap that needs such a distortion, or an order of the orbitals or charges.", "The electrons with a U may settle in several states, and this is the lowest that a search found in this cell.", "The ground state's Fermi level lies about 0.2 eV below a gap of about 3.0 eV, with 1 hole between them for every 15 atoms. It is a half-metal, with its gap in the minority spin.", "The crystal comes out as a metal with its U, which suits insulators: a U favours moments, and an order of charges or orbitals that would open a gap can be missed."]}}